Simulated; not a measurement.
{"formula": "Na2Li(NH2)3", "space_group": "P4_2/m", "property": "infrared spectrum", "method": {"name": "r²SCAN, from the harmonic vibrations at Γ and the Born charges", "program": "dft", "known_error": "In our tests of r²SCAN on 200 measured infrared and Raman lines of 41 crystals, half of the frequencies were within 1.6% and nine in ten within 7%, soft ones worst, but no intensity was compared with a measurement."}, "notes": ["By symmetry, the optical modes are 17Ag + 18Bg + 17Eg, seen in Raman spectra alone; 16Au + 20Eu, seen in infrared spectra alone; and 16Bu, seen in neither.", "Only a few kinds of bond are examined in naming a mode's motion, so it may also stretch others.", "The lines are at their harmonic, transverse frequencies. Stability away from Γ wasn't calculated. Intensities are areas, averaged over directions and for a mole of the formula as it's written. A relative one has the largest as 100, and is null where symmetry forbids the line. Brackets give the direction of the field that is absorbed. Only the main shares of the kinetic energy are given.", "Harmonic stretches of bonds to H lie several per cent above the real ones.", "The remaining notes are on the crystal's structure and ground state.", "The gap in r²SCAN is typically 20 to 30% too narrow, by our tests."], "caution": "Some of these results are doubtful; see the notes after them.", "values": {"infrared_active_lines": 36, "strongest_line_cm-1": 178, "its_intensity_km_per_mol": 289, "total_intensity_km_per_mol": 2613, "highest_polar_longitudinal_frequency_cm-1": 3499, "lines": [{"frequency_cm-1": 71, "symmetry": "Eu (⊥ c)", "relative_intensity": 25, "raman_active": false, "kinetic_energy": "Na 67%, N 24%"}, {"frequency_cm-1": 81, "symmetry": "Bu", "relative_intensity": null, "raman_active": false, "kinetic_energy": "Na 75%, N 17%"}, {"frequency_cm-1": 88, "symmetry": "Eg", "relative_intensity": null, "raman_active": true, "kinetic_energy": "N 55%, Na 41%"}, {"frequency_cm-1": 91, "symmetry": "Au (∥ c)", "relative_intensity": 14, "raman_active": false, "kinetic_energy": "Na 80%, N 18%"}, {"frequency_cm-1": 99, "symmetry": "Eu (⊥ c)", "relative_intensity": 54, "raman_active": false, "kinetic_energy": "Na 73%, N 16%"}, {"frequency_cm-1": 102, "symmetry": "Eg", "relative_intensity": null, "raman_active": true, "kinetic_energy": "Na 56%, N 27%, H 17%"}, {"frequency_cm-1": 111, "symmetry": "Bg", "relative_intensity": null, "raman_active": true, "kinetic_energy": "Na 71%, N 25%"}, {"frequency_cm-1": 117, "symmetry": "Bu", "relative_intensity": null, "raman_active": false, "kinetic_energy": "Na 80%"}, {"frequency_cm-1": 119, "symmetry": "Au (∥ c)", "relative_intensity": 45, "raman_active": false, "kinetic_energy": "Na 75%, N 17%"}, {"frequency_cm-1": 123, "symmetry": "Eg", "relative_intensity": null, "raman_active": true, "kinetic_energy": "Na 50%, H 26%, N 21%"}, {"frequency_cm-1": 133, "symmetry": "Ag", "relative_intensity": null, "raman_active": true, "kinetic_energy": "N 72%, Na 21%", "motion": "shifts NH₂ groups"}, {"frequency_cm-1": 135, "symmetry": "Eu (⊥ c)", "relative_intensity": 57, "raman_active": false, "kinetic_energy": "Na 65%, N 29%"}, {"frequency_cm-1": 150, "symmetry": "Au (∥ c)", "relative_intensity": 53, "raman_active": false, "kinetic_energy": "Na 71%, N 24%"}, {"frequency_cm-1": 151, "symmetry": "Eu (⊥ c)", "relative_intensity": 9, "raman_active": false, "kinetic_energy": "Na 62%, N 22%"}, {"frequency_cm-1": 168, "symmetry": "Bg", "relative_intensity": null, "raman_active": true, "kinetic_energy": "Na 85%"}, {"frequency_cm-1": 169, "symmetry": "Eg", "relative_intensity": null, "raman_active": true, "kinetic_energy": "N 43%, Na 42%"}, {"frequency_cm-1": 177, "symmetry": "Bu", "relative_intensity": null, "raman_active": false, "kinetic_energy": "N 84%", "motion": "shifts NH₂ groups"}, {"frequency_cm-1": 178, "symmetry": "Ag", "relative_intensity": null, "raman_active": true, "kinetic_energy": "Na 64%, N 22%"}, {"frequency_cm-1": 178, "symmetry": "Eu (⊥ c)", "relative_intensity": 100, "raman_active": false, "kinetic_energy": "Na 59%, N 37%"}, {"frequency_cm-1": 190, "symmetry": "Eg", "relative_intensity": null, "raman_active": true, "kinetic_energy": "Na 44%, N 43%"}, {"frequency_cm-1": 196, "symmetry": "Eu (⊥ c)", "relative_intensity": 10, "raman_active": false, "kinetic_energy": "Na 53%, N 26%"}, {"frequency_cm-1": 196, "symmetry": "Bg", "relative_intensity": null, "raman_active": true, "kinetic_energy": "N 81%", "motion": "shifts NH₂ groups"}, {"frequency_cm-1": 197, "symmetry": "Bu", "relative_intensity": null, "raman_active": false, "kinetic_energy": "N 50%, Na 28%"}, {"frequency_cm-1": 199, "symmetry": "Au (∥ c)", "relative_intensity": 10, "raman_active": false, "kinetic_energy": "N 76%", "motion": "shifts NH₂ groups"}, {"frequency_cm-1": 204, "symmetry": "Bg", "relative_intensity": null, "raman_active": true, "kinetic_energy": "N 71%, Na 21%", "motion": "shifts NH₂ groups"}, {"frequency_cm-1": 209, "symmetry": "Eg", "relative_intensity": null, "raman_active": true, "kinetic_energy": "N 52%, Na 35%", "motion": "shifts NH₂ groups"}, {"frequency_cm-1": 210, "symmetry": "Bu", "relative_intensity": null, "raman_active": false, "kinetic_energy": "N 82%", "motion": "shifts NH₂ groups"}, {"frequency_cm-1": 213, "symmetry": "Ag", "relative_intensity": null, "raman_active": true, "kinetic_energy": "N 79%", "motion": "shifts NH₂ groups"}, {"frequency_cm-1": 222, "symmetry": "Eu (⊥ c)", "relative_intensity": 9, "raman_active": false, "kinetic_energy": "N 77%, Na 16%", "motion": "shifts NH₂ groups"}, {"frequency_cm-1": 228, "symmetry": "Au (∥ c)", "relative_intensity": 0, "raman_active": false, "kinetic_energy": "N 69%, H 28%", "motion": "shifts NH₂ groups"}, {"frequency_cm-1": 243, "symmetry": "Eg", "relative_intensity": null, "raman_active": true, "kinetic_energy": "N 62%, H 16%", "motion": "shifts NH₂ groups"}, {"frequency_cm-1": 247, "symmetry": "Bu", "relative_intensity": null, "raman_active": false, "kinetic_energy": "N 58%, H 36%", "motion": "shifts NH₂ groups"}, {"frequency_cm-1": 253, "symmetry": "Eu (⊥ c)", "relative_intensity": 13, "raman_active": false, "kinetic_energy": "N 62%, Na 22%", "motion": "shifts NH₂ groups"}, {"frequency_cm-1": 255, "symmetry": "Ag", "relative_intensity": null, "raman_active": true, "kinetic_energy": "N 83%", "motion": "shifts NH₂ groups"}, {"frequency_cm-1": 257, "symmetry": "Bg", "relative_intensity": null, "raman_active": true, "kinetic_energy": "N 65%, Li 19%", "motion": "shifts NH₂ groups"}, {"frequency_cm-1": 257, "symmetry": "Au (∥ c)", "relative_intensity": 1, "raman_active": false, "kinetic_energy": "N 66%, H 33%", "motion": "shifts NH₂ groups"}, {"frequency_cm-1": 270, "symmetry": "Bg", "relative_intensity": null, "raman_active": true, "kinetic_energy": "N 56%, H 31%", "motion": "shifts NH₂ groups"}, {"frequency_cm-1": 272, "symmetry": "Ag", "relative_intensity": null, "raman_active": true, "kinetic_energy": "N 79%, H 17%", "motion": "shifts NH₂ groups"}, {"frequency_cm-1": 283, "symmetry": "Eg", "relative_intensity": null, "raman_active": true, "kinetic_energy": "H 57%, N 37%"}, {"frequency_cm-1": 292, "symmetry": "Eu (⊥ c)", "relative_intensity": 15, "raman_active": false, "kinetic_energy": "Li 50%, H 35%"}, {"frequency_cm-1": 315, "symmetry": "Au (∥ c)", "relative_intensity": 67, "raman_active": false, "kinetic_energy": "H 86%", "motion": "turns NH₂ groups"}, {"frequency_cm-1": 325, "symmetry": "Eu (⊥ c)", "relative_intensity": 1, "raman_active": false, "kinetic_energy": "N 81%", "motion": "shifts NH₂ groups"}, {"frequency_cm-1": 329, "symmetry": "Ag", "relative_intensity": null, "raman_active": true, "kinetic_energy": "N 61%, Li 22%", "motion": "shifts NH₂ groups"}, {"frequency_cm-1": 334, "symmetry": "Bg", "relative_intensity": null, "raman_active": true, "kinetic_energy": "N 70%", "motion": "shifts NH₂ groups"}, {"frequency_cm-1": 349, "symmetry": "Bu", "relative_intensity": null, "raman_active": false, "kinetic_energy": "H 55%, N 33%", "motion": "turns NH₂ groups"}, {"frequency_cm-1": 359, "symmetry": "Ag", "relative_intensity": null, "raman_active": true, "kinetic_energy": "H 45%, N 34%, Li 20%"}, {"frequency_cm-1": 361, "symmetry": "Eu (⊥ c)", "relative_intensity": 46, "raman_active": false, "kinetic_energy": "H 70%", "motion": "turns NH₂ groups"}, {"frequency_cm-1": 362, "symmetry": "Bg", "relative_intensity": null, "raman_active": true, "kinetic_energy": "N 42%, Li 31%, H 25%"}, {"frequency_cm-1": 369, "symmetry": "Eg", "relative_intensity": null, "raman_active": true, "kinetic_energy": "H 86%", "motion": "turns NH₂ groups"}, {"frequency_cm-1": 376, "symmetry": "Bg", "relative_intensity": null, "raman_active": true, "kinetic_energy": "H 64%, N 25%", "motion": "turns NH₂ groups"}, {"frequency_cm-1": 388, "symmetry": "Au (∥ c)", "relative_intensity": 2, "raman_active": false, "kinetic_energy": "H 62%, N 34%", "motion": "turns NH₂ groups"}, {"frequency_cm-1": 388, "symmetry": "Ag", "relative_intensity": null, "raman_active": true, "kinetic_energy": "H 78%", "motion": "turns NH₂ groups"}, {"frequency_cm-1": 389, "symmetry": "Bu", "relative_intensity": null, "raman_active": false, "kinetic_energy": "H 97%", "motion": "turns NH₂ groups"}, {"frequency_cm-1": 415, "symmetry": "Ag", "relative_intensity": null, "raman_active": true, "kinetic_energy": "H 86%", "motion": "turns NH₂ groups"}, {"frequency_cm-1": 418, "symmetry": "Au (∥ c)", "relative_intensity": 70, "raman_active": false, "kinetic_energy": "H 46%, Li 45%"}, {"frequency_cm-1": 421, "symmetry": "Eg", "relative_intensity": null, "raman_active": true, "kinetic_energy": "H 83%", "motion": "turns NH₂ groups"}, {"frequency_cm-1": 423, "symmetry": "Bu", "relative_intensity": null, "raman_active": false, "kinetic_energy": "H 90%", "motion": "turns NH₂ groups"}, {"frequency_cm-1": 438, "symmetry": "Eu (⊥ c)", "relative_intensity": 92, "raman_active": false, "kinetic_energy": "H 67%, Li 16%", "motion": "turns NH₂ groups"}, {"frequency_cm-1": 461, "symmetry": "Eu (⊥ c)", "relative_intensity": 47, "raman_active": false, "kinetic_energy": "Li 43%, H 43%"}, {"frequency_cm-1": 477, "symmetry": "Eg", "relative_intensity": null, "raman_active": true, "kinetic_energy": "H 52%, Li 37%"}, {"frequency_cm-1": 484, "symmetry": "Eg", "relative_intensity": null, "raman_active": true, "kinetic_energy": "H 55%, Li 35%", "motion": "turns NH₂ groups"}, {"frequency_cm-1": 505, "symmetry": "Bu", "relative_intensity": null, "raman_active": false, "kinetic_energy": "Li 43%, H 41%"}, {"frequency_cm-1": 506, "symmetry": "Bg", "relative_intensity": null, "raman_active": true, "kinetic_energy": "Li 62%, H 30%"}, {"frequency_cm-1": 523, "symmetry": "Ag", "relative_intensity": null, "raman_active": true, "kinetic_energy": "Li 80%"}, {"frequency_cm-1": 526, "symmetry": "Bg", "relative_intensity": null, "raman_active": true, "kinetic_energy": "H 60%, Li 28%", "motion": "turns NH₂ groups"}, {"frequency_cm-1": 527, "symmetry": "Eu (⊥ c)", "relative_intensity": 26, "raman_active": false, "kinetic_energy": "H 71%, Li 19%", "motion": "turns NH₂ groups"}, {"frequency_cm-1": 533, "symmetry": "Au (∥ c)", "relative_intensity": 3, "raman_active": false, "kinetic_energy": "H 84%", "motion": "turns NH₂ groups"}, {"frequency_cm-1": 565, "symmetry": "Ag", "relative_intensity": null, "raman_active": true, "kinetic_energy": "H 73%, Li 18%", "motion": "turns NH₂ groups"}, {"frequency_cm-1": 579, "symmetry": "Eg", "relative_intensity": null, "raman_active": true, "kinetic_energy": "H 96%", "motion": "turns NH₂ groups"}, {"frequency_cm-1": 580, "symmetry": "Bu", "relative_intensity": null, "raman_active": false, "kinetic_energy": "H 92%", "motion": "turns NH₂ groups"}, {"frequency_cm-1": 591, "symmetry": "Au (∥ c)", "relative_intensity": 6, "raman_active": false, "kinetic_energy": "H 79%", "motion": "turns NH₂ groups"}, {"frequency_cm-1": 612, "symmetry": "Bg", "relative_intensity": null, "raman_active": true, "kinetic_energy": "H 79%, Li 18%", "motion": "turns NH₂ groups"}, {"frequency_cm-1": 622, "symmetry": "Eu (⊥ c)", "relative_intensity": 38, "raman_active": false, "kinetic_energy": "H 68%, Li 25%", "motion": "turns NH₂ groups"}, {"frequency_cm-1": 637, "symmetry": "Ag", "relative_intensity": null, "raman_active": true, "kinetic_energy": "H 90%", "motion": "turns NH₂ groups"}, {"frequency_cm-1": 654, "symmetry": "Bg", "relative_intensity": null, "raman_active": true, "kinetic_energy": "H 90%", "motion": "turns NH₂ groups"}, {"frequency_cm-1": 674, "symmetry": "Bu", "relative_intensity": null, "raman_active": false, "kinetic_energy": "H 71%, Li 22%", "motion": "turns NH₂ groups"}, {"frequency_cm-1": 677, "symmetry": "Au (∥ c)", "relative_intensity": 18, "raman_active": false, "kinetic_energy": "H 86%", "motion": "turns NH₂ groups"}, {"frequency_cm-1": 1528, "symmetry": "Bu", "relative_intensity": null, "raman_active": false, "kinetic_energy": "H 93%", "motion": "bends NH₂ groups"}, {"frequency_cm-1": 1528, "symmetry": "Ag", "relative_intensity": null, "raman_active": true, "kinetic_energy": "H 93%", "motion": "bends NH₂ groups"}, {"frequency_cm-1": 1549, "symmetry": "Eu (⊥ c)", "relative_intensity": 2, "raman_active": false, "kinetic_energy": "H 93%", "motion": "bends NH₂ groups"}, {"frequency_cm-1": 1551, "symmetry": "Eg", "relative_intensity": null, "raman_active": true, "kinetic_energy": "H 93%", "motion": "bends NH₂ groups"}, {"frequency_cm-1": 1554, "symmetry": "Bg", "relative_intensity": null, "raman_active": true, "kinetic_energy": "H 93%", "motion": "bends NH₂ groups"}, {"frequency_cm-1": 1558, "symmetry": "Eu (⊥ c)", "relative_intensity": 36, "raman_active": false, "kinetic_energy": "H 93%", "motion": "bends NH₂ groups"}, {"frequency_cm-1": 1560, "symmetry": "Ag", "relative_intensity": null, "raman_active": true, "kinetic_energy": "H 92%", "motion": "bends NH₂ groups"}, {"frequency_cm-1": 1597, "symmetry": "Au (∥ c)", "relative_intensity": 2, "raman_active": false, "kinetic_energy": "H 92%", "motion": "bends NH₂ groups"}, {"frequency_cm-1": 1612, "symmetry": "Bg", "relative_intensity": null, "raman_active": true, "kinetic_energy": "H 92%", "motion": "bends NH₂ groups"}, {"frequency_cm-1": 3406, "symmetry": "Eu (⊥ c)", "relative_intensity": 19, "raman_active": false, "kinetic_energy": "H 96%", "motion": "stretches N–H symmetrically"}, {"frequency_cm-1": 3407, "symmetry": "Ag", "relative_intensity": null, "raman_active": true, "kinetic_energy": "H 96%", "motion": "stretches N–H symmetrically"}, {"frequency_cm-1": 3408, "symmetry": "Bg", "relative_intensity": null, "raman_active": true, "kinetic_energy": "H 96%", "motion": "stretches N–H symmetrically"}, {"frequency_cm-1": 3412, "symmetry": "Eg", "relative_intensity": null, "raman_active": true, "kinetic_energy": "H 95%", "motion": "stretches N–H symmetrically"}, {"frequency_cm-1": 3414, "symmetry": "Eu (⊥ c)", "relative_intensity": 8, "raman_active": false, "kinetic_energy": "H 96%", "motion": "stretches N–H symmetrically"}, {"frequency_cm-1": 3414, "symmetry": "Au (∥ c)", "relative_intensity": 0, "raman_active": false, "kinetic_energy": "H 96%", "motion": "stretches N–H symmetrically"}, {"frequency_cm-1": 3415, "symmetry": "Bg", "relative_intensity": null, "raman_active": true, "kinetic_energy": "H 96%", "motion": "stretches N–H symmetrically"}, {"frequency_cm-1": 3418, "symmetry": "Bu", "relative_intensity": null, "raman_active": false, "kinetic_energy": "H 96%", "motion": "stretches N–H symmetrically"}, {"frequency_cm-1": 3419, "symmetry": "Ag", "relative_intensity": null, "raman_active": true, "kinetic_energy": "H 96%", "motion": "stretches N–H symmetrically"}, {"frequency_cm-1": 3487, "symmetry": "Au (∥ c)", "relative_intensity": 2, "raman_active": false, "kinetic_energy": "H 92%", "motion": "stretches N–H antisymmetrically"}, {"frequency_cm-1": 3489, "symmetry": "Eg", "relative_intensity": null, "raman_active": true, "kinetic_energy": "H 92%", "motion": "stretches N–H antisymmetrically"}, {"frequency_cm-1": 3491, "symmetry": "Bu", "relative_intensity": null, "raman_active": false, "kinetic_energy": "H 92%", "motion": "stretches N–H antisymmetrically"}, {"frequency_cm-1": 3491, "symmetry": "Eu (⊥ c)", "relative_intensity": 0, "raman_active": false, "kinetic_energy": "H 92%", "motion": "stretches N–H antisymmetrically"}, {"frequency_cm-1": 3494, "symmetry": "Eg", "relative_intensity": null, "raman_active": true, "kinetic_energy": "H 92%", "motion": "stretches N–H antisymmetrically"}, {"frequency_cm-1": 3494, "symmetry": "Bg", "relative_intensity": null, "raman_active": true, "kinetic_energy": "H 92%", "motion": "stretches N–H antisymmetrically"}, {"frequency_cm-1": 3498, "symmetry": "Ag", "relative_intensity": null, "raman_active": true, "kinetic_energy": "H 92%", "motion": "stretches N–H antisymmetrically"}, {"frequency_cm-1": 3498, "symmetry": "Au (∥ c)", "relative_intensity": 0, "raman_active": false, "kinetic_energy": "H 92%", "motion": "stretches N–H antisymmetrically"}, {"frequency_cm-1": 3499, "symmetry": "Bu", "relative_intensity": null, "raman_active": false, "kinetic_energy": "H 92%", "motion": "stretches N–H antisymmetrically"}]}, "structure": {"cell": {"a": 6.2, "c": 10.866}, "sites": [["Na", "2a", 0, 0, 0], ["Na", "2f", 0.5, 0.5, 0.25], ["Na", "4i", 0, 0.5, 0.1425], ["Li", "4j", 0.3578, 0.3473, 0], ["N", "4j", 0.2742, 0.6607, 0], ["N", "8k", 0.2015, 0.7236, 0.3389], ["H", "8k", 0.0557, 0.6554, 0.3586], ["H", "8k", 0.1652, 0.1627, 0.2266], ["H", "8k", 0.2432, 0.3082, 0.4263]], "relaxed_in": "r²SCAN", "starting_structure": "a calculated one from the Materials Project"}, "ground_state": {"method": "r²SCAN", "program": "dft", "energy_above_hull_meV_per_atom": 0, "magnetic_order": "none"}, "notes_on_the_results": {"notes": ["The second strongest line, at 438 cm⁻¹, is 92% as strong as the strongest, so a small error could make them change places.", "The Born charges, as means over directions and each element's atoms, are 1.04 for Na, 0.92 for Li, −1.22 for N and 0.11 for H. A line's dipole needn't follow from the mean Born charges, since their principal values run from −1.62 to −1.00 for N and from −0.21 to 0.32 for H."]}, "run_times": {"this_property": ["r²SCAN DFPT Γ-point phonons, permittivity and Born charges with their ground state (48 atoms, 36 k-points, further k-points of its own for the field's response): 76 s on 16 vCPUs (AMD EPYC)."]}}